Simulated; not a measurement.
{"formula": "CaIr2O6", "space_group": "P-31m", "property": "infrared spectrum", "method": {"name": "PBEsol+U (U = 2.5 eV on Ir), from the harmonic vibrations at Γ and the Born charges", "program": "dft", "known_error": "In our tests of r²SCAN on 200 measured infrared and Raman lines of 41 crystals, half of the frequencies were within 1.6% and nine in ten within 7%, soft ones worst, but no intensity was compared with a measurement; none of those tests was in PBEsol+U."}, "notes": ["By symmetry, the optical modes are 2A1g + 4Eg, seen in Raman spectra alone; 3A2u + 4Eu, seen in infrared spectra alone; and A1u + 2A2g, seen in neither.", "The magnetic order has less symmetry than the atoms, and the modes are averaged over its domains, so any splitting that it causes is left out.", "The lines are at their harmonic, transverse frequencies. Stability away from Γ wasn't calculated. Only some are described one by one, mostly the strongest. Intensities are areas, averaged over directions and for a mole of the formula as it's written. A relative one has the largest as 100, and is null where symmetry forbids the line. Brackets give the direction of the field that is absorbed. Only the main shares of the kinetic energy are given. A line with no motion named may still stretch bonds.", "The remaining notes are on the crystal's structure and ground state.", "The ground state's two gaps alone don't show whether spin–orbit coupling has inverted the bands.", "With spin–orbit coupling a gap in r²SCAN is usually too narrow, unless the bands are inverted, so it needn't be nearer the real one than the gap without.", "The magnetic orders were compared without spin–orbit coupling, which is strong on Ir, and can change which is lowest.", "r²SCAN can choose the wrong magnetic order, or give one to a crystal that really has none."], "caution": "Some of these results are doubtful; see the notes after them.", "structure": {"cell": {"a": 5.214, "c": 4.92}, "sites": [["Ca", "1a", 0, 0, 0], ["Ir", "2d", "1/3", "2/3", 0.5], ["O", "6k", 0.3651, 0, 0.2882]], "relaxed_in": "r²SCAN", "starting_structure": "a calculated one, made by putting other elements into a structure from the Materials Project or the Crystallography Open Database and relaxing it with the learned potential PET-OMat"}, "values": {"infrared_active_lines": 7, "strongest_line_cm-1": 581, "its_intensity_km_per_mol": 2185, "total_intensity_km_per_mol": 5815, "highest_polar_longitudinal_frequency_cm-1": 607, "lines": [{"frequency_cm-1": 161, "symmetry": "A2g", "relative_intensity": null, "raman_active": false, "kinetic_energy": "Ir 94%"}, {"frequency_cm-1": 174, "symmetry": "A2u (∥ c)", "relative_intensity": 13, "raman_active": false, "kinetic_energy": "Ca 59%, O 40%"}, {"frequency_cm-1": 187, "symmetry": "Eu (⊥ c)", "relative_intensity": 11, "raman_active": false, "kinetic_energy": "Ca 92%"}, {"frequency_cm-1": 259, "symmetry": "A2u (∥ c)", "relative_intensity": 5, "raman_active": false, "kinetic_energy": "O 57%, Ca 33%"}, {"frequency_cm-1": 311, "symmetry": "Eu (⊥ c)", "relative_intensity": 16, "raman_active": false, "kinetic_energy": "O 94%"}, {"frequency_cm-1": 537, "symmetry": "Eu (⊥ c)", "relative_intensity": 75, "raman_active": false, "kinetic_energy": "O 89%", "motion": "stretches Ir–O"}, {"frequency_cm-1": 544, "symmetry": "A2u (∥ c)", "relative_intensity": 47, "raman_active": false, "kinetic_energy": "O 84%, Ir 16%", "motion": "stretches Ir–O"}, {"frequency_cm-1": 581, "symmetry": "Eu (⊥ c)", "relative_intensity": 100, "raman_active": false, "kinetic_energy": "O 97%", "motion": "stretches Ir–O"}, {"frequency_cm-1": 661, "symmetry": "A1g", "relative_intensity": null, "raman_active": true, "kinetic_energy": "O 100%", "motion": "stretches Ir–O"}], "all_absorbing_lines_cm-1": [174, 187, 259, 311, 537, 544, 581], "their_relative_intensities": [13, 11, 5, 16, 75, 47, 100]}, "ground_state": {"method": "r²SCAN", "program": "dft", "energy_above_hull_meV_per_atom": 14, "magnetic_order": "antiferromagnetic", "kind_of_order_is_decided_in_this_method": false}, "notes_on_the_results": {"notes": ["Perturbation theory here doesn't take r²SCAN with spin, so the crystal was relaxed again in PBEsol+U, with a U of 2.5 eV on Ir. These results are for that crystal, and the structure that is given is the one from which it began. The new cell is 0.8% smaller, and its gap on the k-mesh is 0.52 eV.", "The Born charges, as means over directions and each element's atoms, are 2.73 for Ca, 4.01 for Ir and −1.79 for O.", "Spin–orbit coupling more than halves the gap in r²SCAN, so these values, which leave it out, may be far off.", "The remaining notes are on the crystal's structure and ground state.", "Another structure of this formula, one built by analogy with a form of CaTa₂O₆, in space group Pnma, lies 11 meV per atom below the crystal.", "The magnetic order is undecided, since the states that were compared may fill their orbitals differently.", "In its magnetic order, a distortion strains the crystal by up to 1.4% and shifts atoms by up to 0.02 Å, which is averaged out in the structure that is given.", "Without a U, the gap in r²SCAN of a compound with moments on an open d shell can be several times too narrow.", "By the formula's charges, its Ir has four 5d electrons, and in an octahedron spin–orbit coupling usually leaves such an ion with no moment (J = 0). So the real crystal may well have no moments on Ir, and no order of them. In our tests K₂OsBr₆ and Ba₂YIrO₆ kept their moments even with the coupling, though both are really non-magnetic (Warzanowski et al., doi:10.1103/PhysRevB.108.125120, 2023; and Hammerath et al., arXiv:1707.06027, 2017)."]}, "run_times": {"this_property": ["PBEsol+U single point, 4 runs (18 atoms, spin-polarised): from 6 s to 18 s (both of those: 45 k-points) on 4 vCPUs, summing to 42 s.", "PBEsol+U single point, 2 runs (18 atoms, spin-polarised): 7 s (160 k-points) and 15 s (192 k-points) on 16 vCPUs.", "PBEsol+U search for the lowest filling of the orbitals, 2 runs (18 atoms, 12 k-points, spin-polarised, light settings): 3 to 6 s each on 4 vCPUs.", "PBEsol+U relaxation (18 atoms, 90 k-points, spin-polarised, 7 steps): 77 s on 16 vCPUs (AMD EPYC).", "PBEsol+U single point with band energies, 2 runs (18 atoms, 160 k-points, spin-polarised): 28 s (bands at 73 k-points) and 44 s (bands at 161 k-points) on 16 vCPUs (AMD EPYC).", "PBEsol+U DFPT Γ-point phonons, permittivity and Born charges with their ground state (18 atoms, 160 k-points, 640-point k-mesh for the field's response in a reduced basis, spin-polarised): 11 min on 32 vCPUs (AMD EPYC).", "Together these used 6.6 vCPU-hours."]}}